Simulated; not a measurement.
{"formula": "BaCeCuS4", "space_group": "P2_1/m", "property": "relaxed structure and formation energy", "method": {"name": "r²SCAN", "program": "dft", "known_error": "On compounds other than oxides and halides in our tests, it missed measured formation enthalpies by 0.06 eV per atom and volumes by 1.6% on average. Its competing phases and elements may have used any of our builds. Put on one zero, their energies agreed within 0.13 meV per atom in nine of ten, but about one magnetic run in fifty ended in another state."}, "notes": ["A learned potential took the relaxation's first steps, and DFT finished it. No distortion of lower symmetry was looked for, except any that an order of spins or orbitals brings, so the crystal may be unstable against one.", "The hull is built from a list of measured and predicted phases of these elements, in the same method. Most of those were relaxed by a learned potential and then loosely by DFT, which in a few left the potential's cell as it was.", "In our tests the cohesive energies of 22 transition metals missed by 0.4 eV per atom on average, and a compound carries its elements' errors in proportion.", "The states at the Fermi level are averaged over about 0.1 eV.", "A label such as S1 counts that element's sites, in the structure's order.", "The formation energy is relative to bcc Ba, fcc Ce, fcc Cu and orthorhombic S₈.", "Our list of phases has no other structure of this formula, so none was compared.", "r²SCAN leaves the 4f electron of trivalent Ce at the Fermi level, which can make an insulator a metal. A partly filled 4f shell has several states in r²SCAN, and a calculation can end in one that is up to 0.1 eV per atom above the lowest.", "This is the lowest state found from eight collinear starts."], "values": {"formation_energy_eV_per_atom": -1.683, "energy_above_hull_meV_per_atom": 30, "cohesive_energy_eV_per_atom": 4.79, "band_gap_eV": 0.0, "states_at_fermi_level_per_eV_per_atom": 0.19, "unenhanced_sommerfeld_coefficient_mJ_per_K2_per_mol_of_atoms": 0.45, "density_g_per_cm3": 4.85, "volume_Å3_per_atom": 22.96, "magnetic_order": "none", "dimensions_of_bonding": 3, "is_polar": false, "nearest_neighbours_Å": {"Cu–S": 2.25, "Ce–S": 2.72, "Ba–S": 3.12}, "neighbours": {"Ba": "8 S at 3.12 to 3.32 Å", "Ce": "8 S at 2.72 to 3.06 Å and 1 Cu at 3.21 Å", "Cu": "4 S (3 at 2.25 and 1 at 2.27 Å) and 1 Ce at 3.21 Å [CuS₄, with angles of 86, 109, 114 and 118°]", "S1": "1 Cu at 2.25 Å, 3 Ce (1 at 2.75 and 2 at 3.06 Å) and 1 Ba at 3.17 Å", "S2": "1 Cu at 2.27 Å, 1 Ce at 2.72 Å and 3 Ba at 3.12 Å", "S3": "1 Cu at 2.25 Å, 1 S at 2.69 Å, 2 Ce at 2.91 and 2.92 Å and 2 Ba at 3.31 and 3.32 Å"}, "shortest_distances_of_other_pairs_Å": {"Ba–Cu": 3.68}, "lowest_mixture_of_other_formulas": [{"formula": "Ba2CeCu2S5", "space_group": "C2/m", "share_of_atoms": 0.714, "formation_energy_eV_per_atom": -1.771, "structure_is_by_analogy": true}, {"formula": "CeS3", "space_group": "P2_1/m", "share_of_atoms": 0.286, "formation_energy_eV_per_atom": -1.567, "structure_is_by_analogy": true}], "energy_above_that_mixture_meV_per_atom": 30}, "structure": {"cell": {"a": 6.759, "b": 5.752, "c": 8.657, "beta": 107.29}, "sites": [["Ba", "2e", 0.2392, 0.25, 0.4388], ["Ce", "2e", 0.2349, 0.25, 0.9393], ["Cu", "2e", 0.7382, 0.25, 0.8211], ["S", "2e", 0.9245, 0.25, 0.0843], ["S", "2e", 0.9353, 0.25, 0.649], ["S", "4f", 0.4846, 0.5159, 0.7806]], "relaxed_in": "r²SCAN", "before_relaxation": {"source": "a calculated one from the Alexandria database", "space_group": "P2_1/m", "cell": {"a": 6.889, "b": 5.65, "c": 8.739, "beta": 106.79}, "sites": [["Ba", "2e", 0.2372, 0.25, 0.4388], ["Ce", "2e", 0.2312, 0.25, 0.9404], ["Cu", "2e", 0.7438, 0.25, 0.8206], ["S", "2e", 0.9209, 0.25, 0.0836], ["S", "2e", 0.9429, 0.25, 0.6515], ["S", "4f", 0.486, 0.5157, 0.7801]]}}, "notes_on_the_results": {"notes": ["Through its 8 S, Ba shares faces with 2 Ce, edges with 4 Ba, 2 Ce and 3 Cu, and corners with 2 Ba, 4 Ce and 2 Cu. Through its 8 S, Ce shares faces with 2 Ba, edges with 2 Ba, 4 Ce and 4 Cu, and corners with 4 Ba and 2 Ce. Through its 4 S, Cu shares edges with 3 Ba and 4 Ce, and corners with 2 Ba.", "Its electrons could fill whole bands, but these overlap the next by at least 1.13 eV."]}, "run_times": {"relaxation_and_ground_state": ["The learned potential PET-MAD, first guess at the structure, which DFT may not use (14 atoms): 9 s on 4 vCPUs (AMD EPYC).", "r²SCAN single point, 4 runs (14 atoms): from 13 s (96 k-points, light settings) to 23 s (36 k-points, spin-polarised) on 4 vCPUs, summing to 74 s.", "r²SCAN single point, 8 runs: from 6 s (14 atoms, 96 k-points, spin-polarised, light settings) to 75 s (28 atoms, 48 k-points, spin-polarised, light settings) on 16 vCPUs, summing to 3.4 min.", "r²SCAN relaxation (14 atoms, 120 k-points, 5 steps): 23 s on 16 vCPUs (Intel Xeon).", "r²SCAN single point (14 atoms, 96 k-points, spin-polarised, light settings): 71 s on 16 vCPUs (Intel Xeon).", "r²SCAN single point with band energies (14 atoms, 150 k-points, bands at 213 k-points): 10 s on 16 vCPUs (AMD EPYC).", "Together these used 88 vCPU-minutes."]}}